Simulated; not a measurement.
{"formula": "Li2SrAg2Sb2", "space_group": "R-3m", "property": "Bader charges", "method": {"name": "r²SCAN, with Bader's analysis of the density", "program": "our DFT code", "known_error": "In our tests on over 100 crystals, our DFT code's and VASP's mean charges of an element differed by 0.01 e in the median, and by about 0.3 e at most, in perchlorates, where our DFT code's match a calculation with all the electrons."}, "notes": ["A Bader charge is not an oxidation state: in a salt it's usually smaller, and in an alloy it also counts how the atoms share the space.", "Our own script averages the atoms' charges, and gives any maximum of the density on a bond between two like atoms of a non-metal or metalloid to those atoms.", "Electrons between the atoms, as in an electride, count as an atom's unless the density has a maximum there.", "The values leave out spin–orbit coupling."], "caution": "The crystal's structure or ground state is in some doubt; see the notes after the results.", "structure": {"cell": {"a": 4.721, "c": 25.264}, "sites": [["Li", "6c", 0, 0, 0.1381], ["Sr", "3a", 0, 0, 0], ["Ag", "6c", 0, 0, 0.4358], ["Sb", "6c", 0, 0, 0.2498]], "relaxed_in": "r²SCAN", "starting_structure": "a calculated one, made by putting other elements into a structure from the Materials Project or the Crystallography Open Database and relaxing it with the learned potential PET-OMat"}, "values": {"mean_charges_e": {"Li": 0.87, "Sr": 1.44, "Ag": -0.39, "Sb": -1.2}, "mean_basin_volumes_Å3": {"Li": 3.9, "Sr": 20.9, "Ag": 26.2, "Sb": 40.8}}, "ground_state": {"method": "r²SCAN", "program": "our DFT code", "energy_above_hull_meV_per_atom": 0, "magnetic_order": "none"}, "notes_on_the_results": {"notes": ["The remaining notes are on the crystal's structure and ground state.", "The ground state's bands, in r²SCAN, touch or overlap only slightly, and that functional can close a real gap."]}, "run_times": {"this_property": ["Our DFT code, r²SCAN single point with Bader charges (7 atoms, 578 k-points): 27 s on 4 vCPUs (Intel Xeon)."]}}